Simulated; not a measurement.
{"formula": "RbCu2VS4", "space_group": "Ama2", "property": "an insulator's gap by GW with its levels iterated, and r²SCAN's screening held", "method": {"name": "evGW₀, starting from the crystal as relaxed in r²SCAN", "program": "VASP 6.6.1; our DFT code", "as_run": ["evGW₀, by VASP on top of our DFT code's G₀W₀, on the structure that r²SCAN relaxed in our DFT code, without spin–orbit coupling or phonons. The levels in G are iterated, while the orbitals and the screening stay r²SCAN's."], "by_quantity": ["band gap, least direct gap: evGW₀"], "in_general": "The quasiparticle levels are put back into the Green's function until they reproduce themselves, while the orbitals and the screening stay r²SCAN's. That suits s and p semiconductors, and fails where r²SCAN's bands are poor. Spin–orbit coupling and phonons are left out. On nine simple solids it missed measured gaps, with phonons' effect removed, by 0.1 eV on average and 0.4 at worst. Our DFT code calculates the first step and VASP the further cycles. Our own scripts extrapolate the first step in plane waves and k-points, add the cycles' change, and interpolate onto denser bands."}, "notes": ["evGW₀, by VASP on top of our DFT code's G₀W₀, on the structure that r²SCAN relaxed in our DFT code, without spin–orbit coupling or phonons. The levels in G are iterated, while the orbitals and the screening stay r²SCAN's."], "structure": {"cell": {"a": 7.404, "b": 18.397, "c": 5.391}, "sites": [["Rb", "4b", 0.25, 0.1826, 0], ["Cu", "4a", 0, 0, 0.2629], ["Cu", "4b", 0.25, 0.396, 0.2464], ["V", "4b", 0.25, 0.3934, 0.7468], ["S", "4b", 0.25, 0.2991, 0.5096], ["S", "4b", 0.25, 0.4927, 0.5137], ["S", "8c", 0.0095, 0.3942, 0.9814]], "relaxed_in": "r²SCAN", "starting_structure": "a measured one from the Crystallography Open Database"}, "values": {"band_gap_by_evGW₀_in_eV": 2.36, "least_direct_gap_by_evGW₀_in_eV": 2.4}, "notes_on_the_results": {"notes": ["Band gap by evGW₀: 2.36 eV, indirect, from the zone-boundary point k = (0, 0.5, 0.5) to Γ. The least direct gap is 2.40 eV, at the zone-boundary point k = (0, 0.5, 0.5). Other k-points, in another valley or along a flat band, lie so near an edge in energy that whether the gap is direct is too close to tell. Taken at face value, the valence band is 0.01 eV lower at the zone-boundary point k = (0, 1, 0) than at the zone-boundary point k = (0, 0.5, 0.5), and the conduction band is about as high at a point near k = (0.33, 0, 0) as at Γ. Here k is in the reciprocal axes of the conventional cell.", "Between the two edge states r²SCAN gives a gap of 1.28 eV, one step of GW from it gives 2.02 and evGW₀ gives 2.36.", "One step keeps only the share Z of the correction, 0.70 at the top and 0.68 at the bottom, and iterating the levels restores part of the rest.", "Convergence: the first step is our DFT code's, extrapolated in its k-mesh and basis, with a remainder that is fitted to higher cutoffs in small cells. What the cycles add to it is VASP's, on 6 k-points with the screening cut off at 100 eV. The numerical error is about ±0.09 eV, its largest part from the first step's extrapolations."], "on_the_method": {"caveats": ["The numerical error is about ±0.09 eV, its largest part from the first step's extrapolations."], "uncertainty_of_the_calculation": {"band gap": "0.09 eV"}}}, "run_times": {"this_calculation": ["Our DFT code, G₀W₀@r²SCAN quasiparticle energies with their ground state, 3 runs (16 atoms): from 27 s (4 k-points, 918 bands, 100 eV screening cutoff) to 74 s (6 k-points, 918 bands, 100 eV screening cutoff) on 4 vCPUs (Intel Xeon), summing to 2.7 min.", "Our DFT code, G₀W₀@r²SCAN quasiparticle energies with their ground state, 2 runs (16 atoms): 63 s (15 k-points, 918 bands, 100 eV screening cutoff) and 63 s (4 k-points, 1,851 bands, 165 eV screening cutoff) on 16 vCPUs (Intel Xeon).", "Our DFT code, G₀W₀@r²SCAN quasiparticle energies with their ground state (16 atoms, 4 k-points, 3,579 bands, 260 eV screening cutoff): 2.8 min on 60 vCPUs (AMD EPYC).", "Our DFT code, r²SCAN single point with band energies, 2 runs (16 atoms, 36 k-points): 8 s (bands at 1 k-point) and 17 s (bands at 5 k-points) on 4 vCPUs."]}}